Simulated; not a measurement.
{"formula": "Ge3N4", "space_group": "Fd-3m", "property": "point defect", "of": {"defect": "Si on N's site"}, "method": {"name": "r²SCAN supercell at one k-point, searched from several starting structures in PBEsol, relaxed in VASP, given its energies by single points in our DFT code, corrected for its size, and set against HSE06's band edges", "program": "VASP 6.6.1 for the supercells' structures, with our DFT code for their energies, our DFT code for the band edges and the permittivity, and pydefect 0.10.1 for the correction", "known_error": "Twenty-four acceptors' levels were 0.26 eV from measured ones on average, and mostly too deep; formation energies were 0.5 eV off for Schottky and Frenkel pairs, nearly all in halides, and a like calculation of neutral oxygen vacancies was 0.8 eV off. All those tests but the oxygen vacancies' had VASP's energies for the supercells, and not our DFT code's. The cells weren't relaxed again in our DFT code, which would usually change the energies only slightly."}, "notes": ["The remaining notes are on the crystal's structure and ground state.", "The gap in r²SCAN is typically 20 to 30% too narrow, by our tests."], "caution": "Some of these results are doubtful; see the notes after them.", "structure": {"origin_choice": 2, "cell": {"a": 8.215}, "sites": [["Ge", "8a", 0.125, 0.125, 0.125], ["Ge", "16d", 0.5, 0.5, 0.5], ["N", "32e", 0.2581, 0.2581, 0.2581]], "relaxed_in": "r²SCAN", "starting_structure": "a calculated one from the Materials Project"}, "values": {"host_band_gap_eV": 3.44, "stable_charges": null, "transition_levels": [{"charges": "+3/+2", "above_valence_band_eV": 1.56, "below_conduction_band_eV": 1.88}, {"charges": "+2/+1", "above_valence_band_eV": 1.68, "below_conduction_band_eV": 1.76}, {"charges": "+1/0", "above_valence_band_eV": null, "below_conduction_band_eV": null}, {"charges": "0/-1", "above_valence_band_eV": null, "below_conduction_band_eV": null}], "formation_energy_with_fermi_level_at_valence_band_top_eV": {"+3": 2.7, "+2": 4.26, "+1": 5.94, "0": null, "-1": 11.98}, "formation_energy_with_fermi_level_in_mid_gap_eV": 7.66, "growth_for_these_energies": {"chemical_potentials_from_elements_at_0_K_eV": {"Si": -2.86, "N": -0.1}, "in_equilibrium_with": ["elemental Ge", "solid Si₃N₄ from the Materials Project"]}, "unpaired_electrons": {"+3": 0, "+2": 1, "+1": 0, "0": 1, "-1": 0}}, "ground_state": {"method": "r²SCAN", "program": "our DFT code", "energy_above_hull_meV_per_atom": 108, "magnetic_order": "none"}, "notes_on_the_results": {"notes": ["Charges from +3 to −1 were calculated, in a supercell of 84 atoms whose images lie 10.1 Å apart. There, at one mean-value k-point, away from Γ, VASP relaxed 15 defect structures with PBEsol, and then, with r²SCAN, the best at each charge that the defect held. A relaxation stops, often at its first step in the second functional, once it is predicted to gain under 4 meV more in the first or 8 meV in the second, and that gain is counted. One that runs out of steps may have up to 50 meV left. The size correction (after Kumagai and Oba) uses a static permittivity of 14.8.", "Aligned by the mean electrostatic potential, HSE06's valence-band top lies 0.55 eV below r²SCAN's, and its conduction-band bottom 0.21 eV above r²SCAN's, whose gap is 2.68 eV with the supercell's settings. Unless it is said below, a deep level stays put while those edges move, so its depth changes by that edge's shift.", "The formation energies and levels are from single points in our DFT code with r²SCAN, at the same k-point, on the structures that VASP relaxed: the perfect cell's and the defect's at charges of +3, +2, +1, 0 and −1, and also as the trapped electron distorts it. The elements' energies are our DFT code's too, as the chemical potentials are. The structures, the spins and the orbitals that decide which states count are VASP's. So are r²SCAN's own gap and band edges above.", "The charges' crossing (+1/−1) lies 3.02 eV above the valence-band top.", "At a charge of −1, it has 3 N at 1.83 to 1.87 Å and 2 Ge at 2.20 Å, where N had 4 Ge at 1.89 to 1.99 Å (of which 2 Ge are now 2.67 to 3.19 Å away), and lies 1.6 Å off the site. At a charge of +1, it has 3 N at 1.86 Å and 2 Ge at 2.19 Å, where N had 4 Ge at 1.89 to 1.99 Å (of which 2 Ge are now 2.66 to 3.39 Å away), and lies 1.5 Å off the site. At a charge of +2, with one unpaired electron and 57% of the atoms' spin on one N and two Ge, it has 3 N at 1.83 to 1.87 Å and 1 Ge at 2.23 Å, where N had 4 Ge at 1.89 to 1.99 Å (of which 3 Ge are now 2.23 to 3.40 Å away), and lies 1.5 Å off the site. At a charge of +3, it has 2 N at 1.82 Å, where N had 4 Ge at 1.89 to 1.99 Å (of which 4 Ge are now 2.23 to 3.29 Å away), and lies 1.2 Å off the site. At a charge of 0 the defect has the localised electron. 32% of its orbital is on one Ge, with 31% in all on four N nearby. The Ge's 5 bonds to N, of 1.86 to 1.99 Å, lengthen by between 0.06 and 0.09 Å.", "By these energies the crystal can't form from N₂ at 1000 K and 1 bar (−1.03 eV for N), so the growth that needs the least of that gas is taken, whether or not it is the best.", "These further numbers aren't settled. The distortion that traps the electron costs 0.66 eV, so that its light would peak at 2.11 eV.", "At a charge of 0 the electron is loosely trapped. In our tests such ones came out up to 1.1 eV deeper than in HSE06, so that charge's energy and levels aren't settled.", "These numbers aren't settled, and are only for information. The charges that came out stable are +3, +2, +1, 0 and −1. With the Fermi level at the valence-band top, the formation energy came out at 8.71 eV at a charge of 0. A localised carrier's energy is from an orbital of the distorted cell without it, and moves with its band edge from r²SCAN to HSE06. Counted from the valence-band top, the runs put the level (+1/0) at 2.77 eV and the level (0/−1) at 3.27 eV.", "The charge +2 is stable by only 0.06 eV, which is within this method's error, so it may not be stable at all. No charge more positive than +3 was calculated, though it may reach one, so a level may be missing, and the formation energy too high. Only the nearest neighbours are listed, so longer bonds may be left out. HSE06 often makes so wide a gap too narrow, by a few tenths of an eV or, in the widest, by over 2 eV, so levels may lie further from one edge or both than is given, and one just inside the true gap may be missed. The edges' error also passes into the formation energies of charged states, and of those with a shallow or localised carrier.", "The remaining notes are on the crystal's structure and ground state.", "The crystal lies 108 meV per atom above another structure of this formula, one from the Materials Project in space group P31c."]}, "run_times": {"this_property": ["Our DFT code, r²SCAN single point, 8 runs: from 5 s (14 atoms, 4×4×4 k-mesh) to 39 s (84 atoms, 1 k-point, spin-polarised) on 4 vCPUs, summing to 3.5 min.", "Our DFT code, HSE06 single point with band energies (14 atoms, 4×4×4 k-mesh, bands at 1 k-point): 16 s on 16 vCPUs (AMD EPYC).", "Our DFT code, r²SCAN single point with band energies, 2 runs (14 atoms, 5×5×5 k-mesh): 6 s (bands at 4 k-points) and 11 s (bands at 16 k-points) on 4 vCPUs.", "Our DFT code, r²SCAN DFPT Γ-point phonons, permittivity and Born charges with their ground state (14 atoms, 5×5×5 k-mesh, further k-points of its own for the field's response): 42 s on 4 vCPUs (AMD EPYC 9R45).", "pydefect, finite-size charge corrections, 21 runs: 2 to 4 s each on 4 vCPUs, summing to 47 s.", "Its runs, timed or not, include those on the perfect crystal, and any on an element, but not those behind its hull of competing phases."]}}